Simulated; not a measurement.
{"formula": "La2CuFeO6", "space_group": "C2/m", "property": "relaxed structure and formation energy", "method": {"name": "r²SCAN+U (U = 2.5 eV on Fe)", "program": "dft", "known_error": "On oxides and halides with a U in our tests, it missed measured formation enthalpies by 0.03 eV per atom and volumes by 1% on average. Its competing phases and elements may have used any of our builds. Put on one zero, their energies agreed within 0.13 meV per atom in nine of ten, but about one magnetic run in fifty ended in another state."}, "notes": ["A learned potential took the relaxation's first steps, and DFT finished it. No distortion of lower symmetry was looked for, except any that an order of spins or orbitals brings, so the crystal may be unstable against one.", "The hull is built from a list of measured and predicted phases of these elements, in the same method. Most of those were relaxed by a learned potential and then loosely by DFT, which in a few left the potential's cell as it was.", "The energies of the metals with a U, and of O₂, F₂ and Cl₂, each have a shift that is fitted to measured formation enthalpies.", "A label such as O1 counts that element's sites, in the structure's order.", "The formation energy is relative to double hcp La, fcc Cu, Fe's fitted energy and O₂'s fitted energy.", "r²SCAN binds monovalent Cu in oxides too weakly against divalent Cu and the metal, by about 0.1 eV for each Cu atom in our test against measurement. So it makes Cu₂O unstable against CuO and Cu, though the real one is stable.", "r²SCAN+U can choose the wrong magnetic order, or give one to a crystal that really has none."], "caution": "Some of these results are doubtful; see the notes after them.", "structure": {"cell": {"a": 9.537, "b": 5.476, "c": 5.555, "beta": 125.58}, "sites": [["La", "4i", 0.2506, 0, 0.7562], ["Cu", "2a", 0, 0, 0], ["Fe", "2d", 0, 0.5, 0.5], ["O", "4i", 0.251, 0, 0.3234], ["O", "8j", 0.0394, 0.2506, 0.7882]], "relaxed_in": "r²SCAN+U (U = 2.5 eV on Fe)", "before_relaxation": {"source": "a calculated one from the Alexandria database", "space_group": "C2/m", "cell": {"a": 9.64, "b": 5.517, "c": 5.608, "beta": 125.51}, "sites": [["La", "4i", 0.2507, 0, 0.7592], ["Cu", "2a", 0, 0, 0], ["Fe", "2d", 0, 0.5, 0.5], ["O", "4i", 0.2521, 0, 0.3339], ["O", "8j", 0.0457, 0.2511, 0.7939]]}}, "values": {"formation_energy_eV_per_atom": -2.604, "energy_above_hull_meV_per_atom": 0, "band_gap_eV": 0.52, "gap_is_direct": false, "least_direct_gap_eV": 1.0, "density_g_per_cm3": 6.94, "volume_Å3_per_atom": 11.8, "magnetic_order": "ferrimagnetic", "kind_of_order_is_decided_in_this_method": true, "net_moment_μB_per_formula_unit": 3.0, "dimensions_of_bonding": 3, "is_polar": false, "nearest_neighbours_Å": {"Fe–O": 1.97, "Cu–O": 1.98, "La–O": 2.41}, "neighbours": {"La": "11 O at 2.41 to 2.99 Å [1 more O at 3.15 Å]", "Cu": "6 O (4 at 1.98 and 2 at 1.99 Å) [CuO₆ octahedron]", "Fe": "6 O at 1.97 Å [FeO₆ octahedron]", "O1": "1 Fe at 1.97 Å, 1 Cu at 1.99 Å (Fe–O–Cu 157°) and 3 La (1 at 2.41 and 2 at 2.77 Å)", "O2": "1 Fe at 1.97 Å, 1 Cu at 1.98 Å (Fe–O–Cu 162°) and 4 La (2 at 2.53 and 2 at 2.99 Å)"}, "shortest_distances_of_other_pairs_Å": {"La–Cu": 3.35, "La–Fe": 3.36, "La–La": 3.86, "Cu–Fe": 3.88}, "lowest_mixture_of_other_formulas": [{"formula": "LaCuO3", "space_group": "R-3c", "share_of_atoms": 0.5, "formation_energy_eV_per_atom": -2.355, "structure_is_from": "the Materials Project"}, {"formula": "LaFeO3", "space_group": "Pnma", "share_of_atoms": 0.5, "formation_energy_eV_per_atom": -2.848, "structure_is_from": "the Materials Project"}], "energy_above_that_mixture_meV_per_atom": -3}, "notes_on_the_results": {"notes": ["Through its 11 O, La shares faces with 4 La, 3 Cu and 3 Fe, edges with 2 La, 1 Cu and 1 Fe, and corners with 10 La. Through its 6 O, Cu shares faces with 6 La, edges with 2 La, and corners with 6 Fe. Through its 6 O, Fe shares faces with 6 La, edges with 2 La, and corners with 6 Cu.", "Another structure of this formula, one built by analogy with a form of Pr₂CuFeO₆, in space group P2_1/c, lies 1 meV per atom below the crystal, which counts as a tie, and has nearly the same volume.", "Occupations of the d shells' natural orbitals, out of 1 for each spin, with U = 2.5 eV on Fe: Fe, majority 1.00 × 3, 0.95 × 2 and minority 0.30 × 2, 0.11 × 3.", "The band gap is indirect, from the zone-boundary point k = (1, 0, −0.5) to a point near k = (0.86, 0, 0). Both edges of the gap belong to the majority spin. The least direct gap within one spin lies at the zone-boundary point k = (0, 0, 0.5). Here k is in the reciprocal axes of the conventional cell.", "The crystal has moments on Cu, which has no U, and in our tests on such compounds the gap in r²SCAN+U was typically a third of HSE06's."]}, "run_times": {"relaxation_and_ground_state": ["The learned potential PET-OMat, first guess at the structure, which DFT may not use (10 atoms): 11 s on 4 vCPUs (AMD EPYC).", "r²SCAN+U single point, 2 runs (10 atoms, spin-polarised): 32 s (144 k-points, light settings) and 57 s (72 k-points) on 4 vCPUs (AMD EPYC).", "r²SCAN+U relaxation, 4 runs (spin-polarised): from 11 s (10 atoms, 144 k-points, 5 steps) to 85 s (40 atoms, 48 k-points, 6 steps) on 16 vCPUs (AMD EPYC), summing to 2.9 min.", "r²SCAN+U single point, 20 runs (spin-polarised): from 8 s (10 atoms, 256 k-points, light settings) to 85 s (40 atoms, 84 k-points) on 16 vCPUs (AMD EPYC), summing to 8.1 min.", "r²SCAN+U single point, 6 runs (10 atoms): from 11 s (144 k-points, light settings) to 20 s (216 k-points, spin-polarised, light settings) on 4 vCPUs (AMD EPYC), summing to 91 s.", "r²SCAN+U single point with band energies, 2 runs (10 atoms, 7×7×7 k-mesh, spin-polarised): 11 s (bands at 23 k-points) and 17 s (bands at 285 k-points) on 16 vCPUs (AMD EPYC).", "Together these used 3.3 vCPU-hours."]}}